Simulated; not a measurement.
{"formula": "La6GaSn", "space_group": "P4/mmm", "property": "magnetic moments under pressure", "method": {"name": "r²SCAN, from cells of slightly less and more volume with the shape and atoms relaxed, at 0 K", "program": "dft", "known_error": "In our tests of r²SCAN on three strongly magnetic metals, the net moment's fall with pressure was within 12% of the measured one in two of them, but three times too small in YFe₂, and in 29 crystals whose d ln m/d ln V was 1 or more, another meta-GGA found no magnetic order in half, and typically differed by a factor of two in the rest."}, "notes": ["The values leave out spin–orbit coupling."], "caution": "The crystal's structure or ground state is in some doubt; see the notes after the results.", "structure": {"cell": {"a": 5.004, "c": 9.98}, "sites": [["La", "1a", 0, 0, 0], ["La", "1b", 0, 0, 0.5], ["La", "4i", 0, 0.5, 0.2443], ["Ga", "1c", 0.5, 0.5, 0], ["Sn", "1d", 0.5, 0.5, 0.5]], "relaxed_in": "r²SCAN", "starting_structure": "a calculated one from the Alexandria database"}, "values": {"log_moment_slope_with_log_volume": 8.17, "hydrostatic_bulk_modulus_GPa": 41.9}, "ground_state": {"method": "r²SCAN", "program": "dft", "energy_above_hull_meV_per_atom": 47, "magnetic_order": "ferromagnetic", "kind_of_order_is_decided_in_this_method": false}, "notes_on_the_results": {"notes": ["With 2% less and more volume (steps of 0.02 in ln V), and the shape and atoms relaxed, in the same magnetic order, the pressure changes by +0.88 and −0.80 GPa, which is a bulk modulus of 41.9 GPa. Each 1% of volume changes a by 0.34% and c by 0.32%.", "The integral of the spin density's size, which is 0.15 μB per atom, changes by −13.88% when squeezed and by +18.79% when stretched, so d ln m/d ln V is 8.17. The net moment changes by −0.151 and +0.205 μB per formula unit.", "The remaining notes are on the crystal's structure and ground state.", "The magnetic order is undecided, since the lowest states are too close to rank with confidence. DFT often gives a metal weak moments that the real one lacks, so this one's may not be real."]}, "run_times": {"this_property": ["r²SCAN relaxation in a fixed cell, 5 runs (8 atoms, 384 k-points, spin-polarised): from 22 s (1 step) to 56 s (3 steps) on 16 vCPUs (AMD EPYC), summing to 3.2 min."]}}